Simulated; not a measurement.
{"fragment": "HBr", "formula": "HBr", "face": "Al₃Ti(110)", "about": "Part of a network of reactions for the thermal atomic layer deposition of Al3Ti on itself. The slab was cut from the crystal at rev-vdW-DF2's lattice (a = 3.833, c = 8.610 Å), and is 8.1 Å thick, with its lowest 57% of atoms held and Al outermost. In rev-vdW-DF2 it had the lowest surface energy of 23 endings of 9 low-index faces that aren't polar, each in its smallest cell, at chemical potentials midway between those of the film's equilibria with its two neighbouring solids. In rev-vdW-DF2's tests of this slab with Cl, CO and an adatom, a finer k-mesh than the energies' moved an energy of adsorption by up to 0.03 eV (1.9%), a wider cell (where the site was the same) by 0.007 eV (0.5%), and more held layers by 0.07 eV (4.5%), where the percentages are of those energies' mean size.", "method": "Plane-wave PAW DFT. rev-vdW-DF2 made the structures and vibrations, from starts that learned potentials proposed, and r²SCAN+rVV10, optB88-vdW and RPBE are single points on those structures. optB88-vdW is close kin to rev-vdW-DF2, so their agreement shows little, and RPBE has no dispersion, so it binds large fragments too weakly. A star marks what is adsorbed. Each fragment is alone in its cell on a clean face, where a film that grows is crowded and rough. Energies are electronic, with no zero-point energy unless they say so. The slab is Al66Ti18, with its lowest 48 atoms held, in a cell of 1.40 nm² by 25 Å, with a dipole correction. Its k-mesh is 2×2 shifted for structures and 3×3 shifted for energies, which are extrapolated from a Gaussian smearing of 0.2 eV. Each energy had a search for lower electronic states. rev-vdW-DF2's also tested for a magnet, and the other methods have spin only where it found one. Free molecules and solids were relaxed in rev-vdW-DF2 too, in cells and meshes of their own, and each method has one cutoff for them and the slab. Atoms count as bonded within 1.22 times the sum of their covalent radii plus 0.1 Å, and hollows of different stacking aren't told apart. Wavenumbers are with the slab held still, so by the reduced mass the stretch of a bond to one of its atoms is too low, by up to about half where that atom is much the lighter.", "search": "The learned potential PET-MAD relaxed 32 starts, which were made by docking it at random sites. It then tried 16 changes to the lowest. Another learned potential relaxed 48 more starts. DFT relaxed 5 of the proposed structures.", "known_errors": ["Against 9 binding energies of H, O and small molecules on Ru, Rh and Ir, derived from measurements, the mean absolute error was 0.33 eV (29% of the mean size) in rev-vdW-DF2, 0.49 (43%) in r²SCAN+rVV10, 0.33 (29%) in optB88-vdW and 0.29 (25%) in RPBE. In rev-vdW-DF2, all of them were too strong. RPBE's error is mostly that of NH₃ and two alkanes, which it binds too weakly or not at all. In rev-vdW-DF2, 7 differences between them of over 0.2 eV (0.61 on average) were 25% off, and 100% had the right sign. So rev-vdW-DF2 missed our pass mark (0.2 eV and 25%, with differences under 50% off and 85% right in sign). Trends between faces are barely tested. No measured case had a halogen, a precursor or a large ligand, or was on Mo or a compound.", "A random 75 early fragments were searched again, about three times as hard and from another seed. In rev-vdW-DF2 that found a state over 0.1 eV lower (3% of a mean formation energy) in 6 of them, by at most 0.8 eV. The larger ones among them had had about 50 to 65 starts on PET-MAD, where later ones have 112."], "first_starts_that_became_something_else_on_PET-MAD": {"Br* + H*": 11}, "adsorption_energy_eV": {"reaction": "HBr(g) → HBr*", "rev-vdW-DF2": -0.28, "r²SCAN+rVV10": -0.26, "optB88-vdW": -0.31, "RPBE": -0.01, "range": "0.30 eV, 140% of their mean size (0.05 eV without RPBE)", "signs": "too near zero to tell"}, "desorption": {"about": "Whole, by detailed balance with an ideal gas, assuming that every collision sticks with no barrier, on 15 sites a nm². It may react sooner. The adsorbate's atoms vibrate harmonically on a rigid slab, with imaginary modes and those under 50 cm⁻¹ raised to that, which understates the entropy of what is loosely bound.", "°C": [200, 300, 400], "rev-vdW-DF2_zero_point_change_on_adsorbing_eV": 0.01, "free_energy_of_adsorption_at_10_Pa_eV": {"rev-vdW-DF2": [0.71, 0.91, 1.11], "r²SCAN+rVV10": [0.73, 0.93, 1.13], "optB88-vdW": [0.68, 0.88, 1.08]}, "log10_rate_constant_per_s": {"rev-vdW-DF2": [11.5, 11.9, 12.2], "r²SCAN+rVV10": [11.7, 12.1, 12.3], "optB88-vdW": [11.2, 11.7, 12.0], "range": [0.5, 0.4, 0.3]}, "unbound_at_this_structure_or_too_weakly_bound_for_a_rate_in": ["RPBE"]}, "in_rev-vdW-DF2": {"bonded": "no bond to the slab", "bonds_to_the_slab_Å": "none, and the nearest contact is 2.74 Å", "own_bonds_Å": {"Br1–H2": 1.48}, "bader_charge_e": -0.14, "bader_charges_e": {"Br1": -0.23, "H2": 0.09}, "work_function_eV": {"clean": 4.3, "with_it": 4.54}, "largest_move_of_a_slab_atom_Å": 0.01, "wavenumbers_cm-1": "3 17 38 245 262 2017", "structure_Å": "Br1 0.00 0.00 3.19; H2 0.13 0.50 1.81"}, "run_times": ["a search for a fragment's poses with the learned potential PET-MAD (86 atoms): 81 s on 16 vCPUs (AMD EPYC).", "relaxations with a learned potential, and not DFT (86 atoms): 5 s on one shared H100.", "rev-vdW-DF2 relaxation of a slab, 6 runs (84 to 86 atoms): 22 to 148 s each on 16 vCPUs (AMD EPYC, Intel Xeon).", "rev-vdW-DF2 single point on a slab, with a search for lower electronic states, 3 runs (84 to 86 atoms): 16 to 228 s each on 16 vCPUs (AMD EPYC).", "r²SCAN+rVV10 single point on a slab, with a search for lower electronic states, 2 runs (84 to 86 atoms): 87 to 162 s each on 16 vCPUs (AMD EPYC, Intel Xeon).", "optB88-vdW single point on a slab, with a search for lower electronic states, 2 runs (84 to 86 atoms): 23 to 34 s each on 16 vCPUs (AMD EPYC).", "RPBE single point on a slab, with a search for lower electronic states, 2 runs (84 to 86 atoms): 21 to 44 s each on 16 vCPUs (AMD EPYC).", "rev-vdW-DF2 force constants of an adsorbate by finite differences in the DFT code (86 atoms): 137 s on 16 vCPUs (AMD EPYC)."]}